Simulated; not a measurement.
{"formula": "C5H4CuN3O", "space_group": "Pnma", "property": "band gap", "method": {"name": "HSE06, without phonons or spin–orbit coupling, but for the values that name the coupling", "program": "dft", "known_error": "In our tests on 80 compounds of Cu or Ag, HSE06 missed the measured gap by 0.35 eV on average, and was usually too narrow."}, "notes": ["HSE06's band edges were sought on its k-mesh, at points where the ground state's bands lie at or near their edges, and where its own levels pointed to a narrower gap. So a place that symmetry doesn't fix is usually taken from those bands, and is only rough.", "Coordinates of k are in the reciprocal axes of the conventional cell."], "caution": "The crystal's structure or ground state is in some doubt; see the notes after the results.", "values": {"band_gap_eV": 2.16, "gap_type": "indirect, but nearly direct", "valence_top_at": "near k = (0.25, 0, 0)", "conduction_bottom_at": "Γ", "least_direct_gap_eV": 2.19, "least_direct_gap_at": "Γ", "band_gap_with_spin_orbit_eV": 2.12}, "structure": {"cell": {"a": 5.72, "b": 11.679, "c": 8.733}, "sites": [["Cu", "4c", 0.1832, 0.25, 0.147], ["C", "4c", 0.1208, 0.25, 0.4921], ["C", "8d", 0.0436, 0.5271, 0.8546], ["C", "8d", 0.1197, 0.0753, 0.9155], ["O", "4c", 0.1979, 0.25, 0.6192], ["N", "4c", 0.0411, 0.25, 0.3647], ["N", "8d", 0.077, 0.1039, 0.0623], ["H", "8d", 0.0771, 0.5498, 0.7364], ["H", "8d", 0.213, 0.1366, 0.8451]], "relaxed_in": "r²SCAN+rVV10", "starting_structure": "a measured one from the Crystallography Open Database"}, "ground_state": {"method": "r²SCAN+rVV10", "program": "dft", "energy_above_hull_meV_per_atom": 247, "band_gap_eV": 1.09, "magnetic_order": "none"}, "notes_on_the_results": {"notes": ["At their nearest, the two edges' k-points lie 0.27 Å⁻¹ apart.", "The gap with spin–orbit coupling is HSE06's, less the 0.04 eV that the coupling takes from the gap in r²SCAN on this structure.", "The remaining notes are on the crystal's structure and ground state.", "Its volume ends 6% smaller than in the measured structure from which it began."]}, "run_times": {"this_property": ["HSE06 single point with band energies (56 atoms, 45 k-points, bands at 9 k-points): 49 s on 32 vCPUs (AMD EPYC).", "r²SCAN single point (56 atoms, 16 k-points): 23 s on 4 vCPUs (AMD EPYC).", "r²SCAN single point (56 atoms, 80 k-points): 15 s on 16 vCPUs (AMD EPYC).", "r²SCAN single point with band energies, 2 runs (56 atoms, 16 k-points): 13 s (bands at 17 k-points) and 22 s (bands at 43 k-points) on 16 vCPUs (AMD EPYC).", "r²SCAN+SOC single point with band energies (56 atoms, 16 k-points, with a search for the band edges over many further k-points): 27 s on 16 vCPUs (AMD EPYC).", "Together these used 48 vCPU-minutes.", "Of these, the runs added for a study of the band edges with spin–orbit coupling (methods run: r²SCAN, r²SCAN+SOC) used 22 vCPU-minutes.", "A calculation may also rest on runs that weren't added for it."]}}